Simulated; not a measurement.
{"formula": "NiScF6", "space_group": "R-3", "property": "altermagnetism and spin splitting", "method": {"name": "r²SCAN+U (U = 2.4 eV on Ni)", "program": "dft", "known_error": "Its classing of a given order agreed with a second analysis for all 137 antiferromagnets in our tests, so it is as sure as the calculated order and structure."}, "notes": ["The remaining notes are on the crystal's structure and ground state.", "In our tests on five chlorides and bromides, the gap in r²SCAN with a U was up to 1.5 eV too narrow. We have tested no fluoride, whose gap may be several eV too narrow.", "r²SCAN+U can choose the wrong magnetic order, or give one to a crystal that really has none."], "values": {"is_altermagnet": false, "largest_spin_moment_within_a_sphere_μB": 2.26}, "structure": {"cell": {"a": 5.159, "c": 13.523}, "sites": [["Ni", "3a", 0, 0, 0], ["Sc", "3b", 0, 0, 0.5], ["F", "18f", 0.06, 0.3454, 0.5861]], "relaxed_in": "r²SCAN+U (U = 2.4 eV on Ni)", "starting_structure": "a calculated one from the Open Quantum Materials Database"}, "ground_state": {"method": "r²SCAN+U", "program": "dft", "energy_above_hull_meV_per_atom": 31, "magnetic_order": "antiferromagnetic"}, "notes_on_the_results": {"notes": ["In the calculated order, spins are parallel out to 5.16 Å, and opposed in all of the Ni–Ni pairs at 5.40 Å and in all at 7.47 Å. The real crystal's pattern can be another.", "It isn't an altermagnet, since a translation takes one spin's atoms to the other's, which makes the two spins' bands the same at every k-point. None of the orders that were searched is one."]}}